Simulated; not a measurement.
{"formula": "Ba2BiPuO6", "space_group": "C2/m", "property": "magnetic ground state among collinear orders", "method": {"name": "r²SCAN+U (U = 1 eV on Pu)", "program": "dft", "known_error": "Our tests don't give its error for the magnetic order of a compound of Np or Pu, and it can choose the wrong order, or give one to a crystal that really has none."}, "notes": ["The moments are spins alone, and a site's is that within a sphere whose radius is about 0.4 of its atom's shortest bond.", "The values with spin–orbit coupling rest on a further run, with no atom moved and the spins started along c. All the others leave it out. A small change in an actinide's spin doesn't show that the coupling matters little.", "The moments on plutonium are the spins alone, without the orbital moment, which opposes the spin and is usually as large or larger. The real moments on plutonium, and their order, may be quite different, or they may vanish.", "With spin–orbit coupling a gap in r²SCAN+U is usually too narrow, so it needn't be nearer the real one than the gap without."], "caution": "Some of these results are doubtful; see the notes after them.", "structure": {"cell": {"a": 10.724, "b": 6.195, "c": 6.263, "beta": 125.48}, "sites": [["Ba", "4i", 0.2497, 0, 0.7406], ["Bi", "2a", 0, 0, 0], ["Pu", "2d", 0, 0.5, 0.5], ["O", "4i", 0.2617, 0, 0.18], ["O", "8j", 0.0459, 0.259, 0.3077]], "relaxed_in": "r²SCAN+U (U = 1 eV on Pu)", "starting_structure": "a calculated one, made by putting other elements into a structure from the Materials Project or the Crystallography Open Database and relaxing it with the learned potential PET-OMat"}, "values": {"magnetic_order": "antiferromagnetic", "kind_of_order_is_decided_in_this_method": true, "net_moment_μB_per_formula_unit": 0.0, "site_moments_μB": {"Pu": [2.86, -2.86]}, "with_spin_orbit": {"sizes_of_spin_moments_μB": {"Pu": 2.66}}, "without_it_on_the_same_k_points": {"sizes_of_spin_moments_μB": {"Pu": 2.86}}, "list_of_orders": [{"order": "the ground state's order (spins opposed in none of the Pu–Pu pairs at 6.19 Å, all at 6.21 Å and all at 6.26 Å)", "energy_meV_per_magnetic_atom": -12.2}, {"order": "spins opposed in 2/3 of the Pu–Pu pairs at 6.19 Å, none at 6.21 Å and all at 6.26 Å", "energy_meV_per_magnetic_atom": -11.4}, {"order": "spins opposed in 2/3 of the Pu–Pu pairs at 6.19 Å, half at 6.21 Å and none at 6.26 Å", "energy_meV_per_magnetic_atom": -10.8}, {"order": "spins opposed in 2/3 of the Pu–Pu pairs at 6.19 Å, all at 6.21 Å and none at 6.26 Å", "energy_meV_per_magnetic_atom": -4.0}, {"order": "parallel spins", "energy_meV_per_magnetic_atom": 0}]}, "ground_state": {"method": "r²SCAN+U", "program": "dft", "energy_above_hull_meV_per_atom": 0}, "notes_on_the_results": {"notes": ["By their coarse meshes of k-points, the list's energies can be several meV off.", "Spins are parallel out to 6.19 Å, and opposed in all of the Pu–Pu pairs at 6.21 Å and in all at 6.26 Å. The spins form alternating (001) layers, 5.1 Å apart. With its spins parallel, the net moment is 3.00 μB per formula unit, which counts the spin outside the spheres too.", "This is the lowest state found from seven collinear starts. The list's distances and energies, per Pu, are from rougher runs with fewer k-points, on the structure relaxed from parallel spins. With the full k-points, and relaxed only where that promised a gain, this state lies 12.4 meV per Pu below parallel spins. Relaxing this order promised next to no gain, so its structure is the one to which the parallel start relaxed. The list leaves out further states, from −4.0 up.", "The electrons with a U may settle in several states, and this is the lowest that a search found in this cell."]}}